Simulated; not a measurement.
{"formula": "CuAuGa2S4", "space_group": "I-4", "property": "electric field gradients and quadrupole couplings", "method": {"name": "r²SCAN", "program": "dft", "known_error": "These runs use's own PAW data, which differ from the ground state's."}, "notes": ["The gradients are for atoms at rest. Vzz is the tensor's principal value of largest size. A coupling is the size of eQVzz/h, for the isotope's tabulated quadrupole moment Q (Stone, IAEA, INDC(NDS)-0833, 2021). A site's number counts its element's sites in the structure's order.", "Spin–orbit coupling is left out, which can move the gradients at and beside Au. In our tests it moved some heavy elements' by next to nothing, and Bi's in Bi₂Se₃ by over half.", "The remaining notes are on the crystal's structure and ground state.", "r²SCAN puts Cu's and Ag's filled d levels too high, so such a compound's gap is typically 0.6 to 1.1 eV too narrow, and can close."], "caution": "Some of these results are doubtful; see the notes after them.", "structure": {"cell": {"a": 5.471, "c": 10.604}, "sites": [["Cu", "2a", 0, 0, 0], ["Au", "2c", 0, 0.5, 0.25], ["Ga", "2b", 0, 0, 0.5], ["Ga", "2d", 0, 0.5, 0.75], ["S", "8g", 0.2348, 0.2662, 0.882]], "relaxed_in": "r²SCAN", "starting_structure": "a calculated one from the Open Quantum Materials Database"}, "values": {"sites": {"Cu": {"Vzz_1e21_V_per_m2": 1.89, "asymmetry": 0.0, "isotope": "63Cu", "quadrupole_coupling_size_MHz": 10.0, "highest_NQR_line_MHz": 5.02}, "Au": {"Vzz_1e21_V_per_m2": 3.4, "asymmetry": 0.0, "Vzz_axis": "along c", "isotope": "197Au", "quadrupole_coupling_size_MHz": 45.0, "highest_NQR_line_MHz": 22.5}, "Ga1": {"Vzz_1e21_V_per_m2": 1.13, "asymmetry": 0.0, "isotope": "69Ga", "quadrupole_coupling_size_MHz": 4.67, "highest_NQR_line_MHz": 2.33}, "Ga2": {"Vzz_1e21_V_per_m2": -2.37, "asymmetry": 0.0, "isotope": "69Ga", "quadrupole_coupling_size_MHz": 9.79, "highest_NQR_line_MHz": 4.89}, "S": {"Vzz_1e21_V_per_m2": -6.31, "asymmetry": 0.93, "isotope": "33S", "quadrupole_coupling_size_MHz": 10.6, "highest_NQR_line_MHz": 6.01}}}, "ground_state": {"method": "r²SCAN", "program": "dft", "energy_above_hull_meV_per_atom": 60, "magnetic_order": "none"}, "notes_on_the_results": {"notes": ["By Löwdin's projections in the DFT code, Au's d orbitals hold 9.79 electrons, and dxy + dx²−y² − (dxz + dyz)/2 − dz² is 0.00, with z along the axis of Vzz. These counts move charge from anions to cations, so they compare only between sites with like neighbours, and to about 0.03 electron. A positive imbalance makes Vzz more positive, but uneven p orbitals, which aren't counted, often outweigh it.", "The gradient at Au is less sure than the known error says. Those of linear gold(I) were 11 to 38% too small, and those of square-planar gold(III) up to 1.9 mm/s off, most of all where the measured one is near zero.", "Where the asymmetry is near 1, Vzz's sign and axis say little."]}, "run_times": {"this_property": ["r²SCAN single point with electric field gradients (8 atoms, 245 k-points): 29 s on 4 vCPUs (Intel Xeon).", "r²SCAN single point (8 atoms, 245 k-points): 17 s on 4 vCPUs (AMD EPYC).", "Together these used 3.1 vCPU-minutes."]}}